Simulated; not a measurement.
{"formula": "Cs2Rb3Br5", "space_group": "C2/m", "property": "point defect", "of": {"defect": "Se on Br's site", "site": ["Br", "4i", 0.2076, 0, 0.3034]}, "method": {"name": "r²SCAN+rVV10 supercell at one k-point, searched from several starting structures in PBEsol, corrected for its size, and set against HSE06's band edges", "program": "VASP 6.6.1, with our DFT code for the band edges and the permittivity, and pydefect 0.10.1 for the correction", "known_error": "Twenty-four acceptors' levels were 0.26 eV from measured ones on average, and mostly too deep; formation energies were 0.5 eV off for Schottky and Frenkel pairs, nearly all in halides, and a like calculation of neutral oxygen vacancies was 0.8 eV off."}, "notes": ["Charges from +3 to −1 were calculated, in a supercell of 50 atoms whose images lie 12.7 Å apart. There, at one mean-value k-point, away from Γ, VASP relaxed 19 defect structures with PBEsol, and then, with r²SCAN+rVV10, the best at each charge that the defect held. A relaxation stops, often at its first step in the second functional, once it is predicted to gain under 4 meV more in the first or 8 meV in the second, and that gain is counted. One that runs out of steps may have up to 50 meV left. The size correction (after Kumagai and Oba) uses a static permittivity of 4.7 to 5.9 by axis. Of three sites it is on the one that is lowest at a charge of −1, by 0.12 and 0.14 eV in PBEsol. Its other charges were started only there, and on another site its levels may differ.", "Only the nearest neighbours are listed, so longer bonds may be left out.", "The remaining notes are on the crystal's structure and ground state.", "The gap of a halide in r²SCAN+rVV10 is typically 25 to 35% too narrow, by our tests."], "caution": "Some of these results are doubtful; see the notes after them.", "structure": {"cell": {"a": 17.857, "b": 4.737, "c": 12.73, "beta": 126.7}, "sites": [["Cs", "4i", 0.17, 0, 0.7689], ["Rb", "2a", 0, 0, 0], ["Rb", "4i", 0.3864, 0, 0.6265], ["Br", "2d", 0, 0.5, 0.5], ["Br", "4i", 0.2076, 0, 0.3034], ["Br", "4i", 0.4027, 0, 0.0834]], "relaxed_in": "r²SCAN+rVV10", "starting_structure": "a calculated one from the Alexandria database"}, "values": {"stable_charges": null, "transition_levels": null, "formation_energy_with_fermi_level_at_valence_band_top_eV": null, "formation_energy_with_fermi_level_in_mid_gap_eV": null}, "ground_state": {"method": "r²SCAN+rVV10", "program": "our DFT code", "energy_above_hull_meV_per_atom": 54, "magnetic_order": "none"}, "notes_on_the_results": {"notes": ["The band edges are HSE06's, by our DFT code, 5.2 eV apart. Aligned by the mean electrostatic potential, HSE06's valence-band top lies 0.46 eV below r²SCAN+rVV10's, and its conduction-band bottom 0.27 eV above r²SCAN+rVV10's, whose gap is 4.47 eV with the supercell's settings. Unless it is said below, a deep level stays put while those edges move, so its depth changes by that edge's shift.", "The defect's levels aren't settled, since at a charge of +3 and +2 the whole cell rearranged. Started from the same rearrangement, the perfect supercell gains nothing that matters in PBEsol, so the rearrangement is the defect's own, and reaches too far for this cell.", "The study goes on without counting those runs of the defect, so none of the numbers below is settled. As the Fermi level rises through the gap, the defect's charge goes from +1 to 0, then −1. (+1/0) lies 1.58 eV above the valence-band top and 3.61 eV below the conduction-band bottom. (0/−1) lies 2.71 eV above the valence-band top and 2.49 eV below the conduction-band bottom. A missing state could only deepen the acceptor level.", "At a charge of −1, it has 4 Rb at 3.26 to 3.31 Å and 2 Cs at 3.53 Å, where Br had 4 Rb at 3.32 to 3.40 Å and 2 Cs at 3.69 Å. At a charge of 0, with one unpaired electron and 86% of the atoms' spin on one Se, it has 4 Rb at 3.42 to 3.51 Å, 2 Cs at 3.68 Å and 1 Br at 3.78 Å, where Br had 4 Rb at 3.32 to 3.40 Å and 2 Cs at 3.69 Å. At a charge of +1, it has 1 Br at 2.38 Å, 1 Rb at 3.47 Å and 2 Cs at 3.69 Å, where Br had 4 Rb at 3.32 to 3.40 Å and 2 Cs at 3.69 Å (of which 3 Rb are now 3.59 to 4.03 Å away), and lies 0.6 Å off the site, and one Br atom has moved 1.2 Å towards the defect's site.", "Formation energy, not settled: 1.08 eV with the Fermi level in mid-gap (−0.50 eV at the valence-band top and −1.41 eV at the conduction-band bottom), under the conditions of growth that favour the defect most, with chemical potentials, counted from the elements at 0 K, of −0.36 eV for Se and −2.10 eV for Br, in equilibrium with solid RbBr from the Materials Project and solid Rb₂Se₂ (structure by analogy). Where the energy is below zero, the defect would form until it had moved the Fermi level. These energies put the crystal 54 meV per atom above its competing phases of other formulas, so it is taken as level with them, which narrows the chemical potentials' range or fixes them.", "At a charge of −1 the defect can capture a hole from the valence-band top, which frees 2.71 eV. Its luminescence isn't settled, since its levels aren't, so these numbers are only for information. The atoms then move, by 8.0 amu^½ Å in mass-weighted distance, and give 0.63 eV to phonons, so the emission peaks at 2.08 eV. Of that relaxation, 0.33 eV is the correction for the cell's size, mostly for the ions' polarisation beyond it. The motion and its forces are only those within the cell. By the forces that set off that motion, the phonons' mean energy is 11 meV, and so the Huang–Rhys factor is 56. That makes the band 0.20 eV wide at half its height in the cold, and 0.43 eV at 300 K. The two states' parabolas cross 1.7 eV up, which is the classical barrier to capture without light. Any error in HSE06's gap passes into these energies.", "At a charge of +3 and +2 at least one starting structure didn't settle, or rearranged the whole cell, and is left out.", "These further numbers aren't settled. States at a charge of +3 and +2 aren't counted, since the whole cell rearranged. If they are counted, then by r²SCAN+rVV10's own states, at +3, +2, +1, 0 and −1, (+3/+1) lies 0.33 eV above the valence-band top, and the uncounted state at a charge of +2 misses being stable by 0.29 eV."]}, "run_times": {"this_property": ["Our DFT code, r²SCAN single point, 2 runs (10 atoms): 9 s (24 k-points) and 19 s (108 k-points) on 4 vCPUs (Intel Xeon).", "Our DFT code, r²SCAN single point with band energies (10 atoms, 24 k-points, bands at 74 k-points): 11 s on 16 vCPUs (Intel Xeon).", "Our DFT code, r²SCAN single point with band energies, 2 runs (10 atoms): 12 s (24 k-points, bands at 5 k-points) and 12 s (54 k-points, bands at 4 k-points) on 4 vCPUs (Intel Xeon).", "Our DFT code, HSE06 single point (10 atoms, 24 k-points): 62 s on 16 vCPUs (Intel Xeon).", "Our DFT code, r²SCAN DFPT Γ-point phonons, permittivity and Born charges with their ground state (10 atoms, 24 k-points, further k-points of its own for the field's response): 27 s on 16 vCPUs (Intel Xeon).", "pydefect, finite-size charge corrections, 23 runs: 1 to 3 s each on 4 vCPUs (AMD EPYC), summing to 54 s.", "Its runs, timed or not, include those on the perfect crystal, and any on an element, but not those behind its hull of competing phases."]}}